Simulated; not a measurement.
{"formula": "Hf4BN2", "space_group": "Cmcm", "property": "optical response and colour of a metal", "method": {"name": "r²SCAN", "program": "dft", "known_error": "In our tests on 21 metals, its reflectance near 633 nm missed the measured one by 4 percentage points in the median, but by 19 to 28 in copper, TiN and AuAl₂, and in an earlier test by 38 in VN."}, "notes": ["The spectrum is that of independent particles, without local fields or spin–orbit coupling. The free electrons' damping isn't calculated, but taken as 0.1 eV. The transitions between bands are smeared by 0.1 eV, and their lifetimes, which would smooth peaks and dips, are left out.", "A reflectance is a flat surface's at normal incidence, and the colour is that of its mirror reflection in daylight. They and ε are means over polarisations. The film is free-standing and has that mean ε, and the sunlight is AM1.5G. The sphere is far smaller than the wavelength, and a value for a range is a mean over photon energy.", "The lowest plasmon is taken as the first energy at which ε₁ rises through zero with an ε₂ under 2, or under 5 if that zero is sharp. The strongest peak of energy loss can lie far higher. Over 8 eV ε₁ often grazes zero, so the plasmon can be many eV wide, and another zero could have counted. Its energy hasn't been tested against measurement."], "values": {"unscreened_plasma_energy_of_free_electrons_eV": 3.2, "least_unscreened_plasma_energy_over_polarisations_eV": 2.8, "polarisation_of_plasmon_and_onset": "along a", "lowest_plasmon_eV": 19.84, "interband_onset_eV": null, "reflectance_percent": {"450 nm": 41, "550 nm": 47, "633 nm": 52, "650 nm": 53}, "permittivity_at_633_nm": {"ε1": -0.91, "ε2": 17}, "interband_ε2": {"0.5 eV": 44, "0.75 eV": 29, "1 eV": 31, "1.25 eV": 28, "1.5 eV": 24, "2 eV": 16, "3 eV": 12, "5 eV": 7.3}, "plasmonic_quality_−ε1/ε2_at_633_nm": 0.06, "colour_CIELAB": {"L*": 75, "a*": 3, "b*": 8, "C*": 8}, "sunlight_absorbed_by_an_opaque_piece_percent": 47, "daylight_through_a_10_nm_film_percent": 33, "width_of_hyperbolic_range_eV": 0.0, "absorption_of_a_small_sphere_in_water_um2_per_um3": {"400 to 700 nm": 17, "700 to 1350 nm": 5.1}, "mean_interband_ε2_from_800_to_2500_nm": 30}, "structure": {"cell": {"a": 3.276, "b": 10.559, "c": 11.003}, "sites": [["Hf", "4a", 0, 0, 0], ["Hf", "4c", 0, 0.4441, 0.25], ["Hf", "8f", 0, 0.2719, 0.6165], ["B", "4c", 0, 0.1079, 0.25], ["N", "8f", 0, 0.3649, 0.0636]], "relaxed_in": "r²SCAN", "starting_structure": "a calculated one from the Alexandria database"}, "ground_state": {"method": "r²SCAN", "program": "dft", "energy_above_hull_meV_per_atom": 57, "magnetic_order": "none"}, "notes_on_the_results": {"notes": ["The free electrons' plasma energy is 3.20 eV (3.6 along a, 3.2 along b and 2.8 along c). The plasmon is given for light polarised along a, where the crystal conducts best. That polarisation's ε₁ first rises through zero at 0.80 eV, but with an ε₂ of 33 that is too damped to count as a plasmon. The lowest zero that is sharp, or has little loss, is the plasmon at 19.84 eV.", "For light polarised along a, the ε₂ of the transitions between bands is already over 1 at 0.3 eV, the lowest energy that is looked at, so no onset is given. A clear window, in which it stays under 1 just above the plasmon, is looked for only where the plasmon lies under 5 eV.", "At 633 nm, by axis, ε is −5.2 + 17i along a, −1.5 + 18i along b and 4.0 + 15i along c. Depending on the polarisation, it reflects 58% along a, 53% along b and 45% along c, a contrast of 13 points.", "The absorption of a small sphere of it in water has no strong, clear peak between 0.5 and 5 eV, but rises to 52 μm² per μm³ by 5 eV. The sphere's plasmon needs ε₁ near −3.5 and a small ε₂.", "From 1.09 eV to 2.56 eV, ε₁ is negative for one polarisation and positive for another, and that is the widest of several such stretches. But to count as hyperbolic it has to be larger in size than ε₂ in both, and no such range is 0.05 eV wide. Within that stretch it comes nearest at 2.08 eV, where ε is −5.0 + 14i along a, −1.6 + 16i along b and 5.2 + 14i along c."]}, "run_times": {"this_property": ["r²SCAN single point with independent-particle optics (14 atoms, 324 k-points, 218 bands, k·p interpolation between the k-points): 4.2 min on 4 vCPUs (AMD EPYC)."]}}